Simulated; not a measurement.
{"formula": "Mg(HSeO3)2·4H2O", "space_group": "C2/c", "property": "large polarons", "method": {"name": "r²SCAN+rVV10, by Fröhlich's model and Feynman's solution of it, from the band masses, the Born charges and the vibrations at Γ, with the response to a field in r²SCAN", "program": "dft", "known_error": "In our tests on six simple semiconductors and halides, the electrons' coupling lay within 20% of the value that follows from measurements in five (listed by Devreese, arXiv:cond-mat/0004497) and was half of it in CuCl (whose measured phonon we took from memory), and holes, edges of d or f bands and compounds of Pb, Bi or Po weren't tested."}, "notes": ["Spin–orbit coupling is left out. Where an edge is made of the levels of Se, other than s levels, it can change that carrier's mass severalfold, and the other values change with the mass.", "Masses are in electron masses, at the polar phonons' energy from each band edge, and α is the Fröhlich coupling. The model leaves out short-range forces, which can trap a carrier whatever its α.", "Here k is in the reciprocal vectors of the cell that is given.", "The remaining notes are on the crystal's structure and ground state.", "The gap in r²SCAN+rVV10 is typically 20 to 30% too narrow, by our tests."], "structure": {"cell": {"a": 14.54, "b": 7.403, "c": 10.939, "beta": 126.89}, "sites": [["Mg", "4e", 0, 0.0313, 0.25], ["H", "8f", 0.0596, 0.3809, 0.3328], ["H", "8f", 0.0618, 0.3195, 0.8316], ["H", "8f", 0.176, 0.4317, 0.064], ["H", "8f", 0.1792, 0.2291, 0.2272], ["H", "8f", 0.2323, 0.4878, 0.9834], ["Se", "8f", 0.1377, 0.135, 0.6131], ["O", "4e", 0, 0.3031, 0.25], ["O", "4e", 0, 0.7581, 0.25], ["O", "8f", 0.1129, 0.037, 0.1898], ["O", "8f", 0.1398, 0.0339, 0.4782], ["O", "8f", 0.1579, 0.4687, 0.9658], ["O", "8f", 0.2108, 0.3545, 0.2399]], "relaxed_in": "r²SCAN+rVV10", "starting_structure": "a calculated one from the Materials Project"}, "values": {"electron_frohlich_coupling": 6.54, "electron_polaron_binding_meV": null, "electron_polaron_mass_m_e": null, "hole_frohlich_coupling": null, "hole_polaron_binding_meV": null, "hole_polaron_mass_m_e": null, "mean_longitudinal_polar_phonon_meV": 65}, "ground_state": {"method": "r²SCAN+rVV10", "program": "dft", "energy_above_hull_meV_per_atom": 0, "magnetic_order": "none"}, "notes_on_the_results": {"notes": ["ε∞ is 2.44 and ε₀ is 4.88, and 1/ε∞ − 1/ε₀, as a mean over directions, is 0.203. The longitudinal polar modes that screen most lie between 17 and 366 meV. One mean stands for them only roughly.", "Electrons, at a point near k = (0, 0.42, 0): the conductivity mass is 3.8, and α uses ⟨√m⟩² = 3.9. Summed over the polar modes, α is 6.54, and with a mean phonon of 65 meV the length √(ħ/2mω) is 3.9 Å. The polaron is bound by 486 meV, and its mass is 60. With the band's anisotropy, the coupling adds to the polaron's mass, to first order, as α = 8.25 would in a round band. By direction and band, the masses run from about 1.7 to 17 or more, so one mass stands for them only roughly. The polaron's binding and mass count as no value, since so strongly coupled a carrier may well trap itself and hop, which a large polaron's model doesn't describe.", "Holes, at the zone-boundary point k = (0.5, 0.5, −0.5): by our interpolation, one of their bands is flat, or curves the other way, in some direction, so no mass is given, and the model isn't applied.", "Each band within 0.12 eV of an edge is calculated out to 0.4 Å⁻¹ from it, and interpolated smoothly between the calculated directions. The conductivity mass is from the carriers' mean squared speed in those bands, by Boltzmann's weights. Their kT is set to two fifths of the phonons' energy, so that a parabolic band's current would be carried at that energy.", "For the coupling and the range of masses, a band is taken as a parabola in each direction, which understates α and the polaron's mass where it flattens further out. Where it doesn't reach the phonons' energy, the parabola is fitted where it comes nearest to that, and is rough. In the coupling, a split-off band counts by its Boltzmann factor at 300 K, or is left out if it's over 0.04 eV away and flat in some direction. A polaron's mass is the conductivity mass times the factor that Feynman's whole solution gives for the ellipsoid that best fits its band."]}, "run_times": {"this_property": ["r²SCAN+rVV10 finite-difference Γ-point phonons with their ground state (46 atoms, 24 k-points): 19 min on 16 vCPUs (Intel Xeon).", "r²SCAN DFPT permittivity and Born charges with their ground state (46 atoms, 24 k-points, further k-points of its own for the field's response): 24 s on 16 vCPUs (Intel Xeon).", "r²SCAN+rVV10 single point with band energies, 3 runs (46 atoms, 24 k-points): from 7 s (bands at 1 k-point) to 89 s (bands at 189 k-points) on 16 vCPUs, summing to 2.4 min.", "Together these used 5.8 vCPU-hours."]}}